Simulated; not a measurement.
{"material": "amorphous SiO₂/largely crystalline HfO₂ with an oxide layer of Zr, at 10.9×10¹⁴ cations/cm²", "family": "thinner and thicker dipole layers between amorphous silica and largely crystalline hafnia", "design": {"dopant": "Zr", "codopant": null, "share": 50, "cations": 12}, "added_cations_1e14_per_cm2": {"Zr": 10.88}, "method": "Learned potentials made this structure. NEP89 quenched the two films, and PET-MAD relaxed them, and then, with every mass set to 25 u, melted the middle of the stack at 5000 K, held it at 3200 K for 4.5 ps, cooled it to 1400 K in 9 ps and then to 100 K, and relaxed it. r²SCAN at 500 eV (PAW, Γ point, dipole correction) then relaxed it for up to 12 steps, towards 0.12 eV/Å. Atoms tagged 0 stayed where the potentials put them, and those tagged 2 moved as one body. The undoped stacks' and crystalline oxides' values were calculated beforehand in the DFT code, with the same PAW files. A threshold shift is the vacuum step of a blank, which is the same stack with a layer of HfO₂, less this stack's. The blank's layer has as many cations as this one. What HSE06 adds to the blank is taken from a blank with eight. No cell was tested for whether bonds still join the silica to the hafnia.", "check_against_measurements": "At this dose the method failed its check. With La, Al and Y, mean shifts from the blank were 0.37 V off, where predicting no shift gives 0.29, though the three came out in the measured order. From the stack with no layer, which wasn't the check's zero, they were 0.20 V off. The measured values were interpolated or scaled from other doses, and the other elements and quantities are unchecked at this one. No measured shift was compared for Zr.", "limits": "There is no silicon channel, gate metal or fixed charge, and the layer was put at the interface by hand. The potentials have no explicit long-range electrostatics. PET-MAD's energies favour large dipoles more than r²SCAN's do, so it probably exaggerates differences between layers. The slab's free faces can set its gap. The melt's height is fixed by an assumed volume for each oxide, which the added thickness mostly repeats.", "note": "This is one small glass. Its step scatters from glass to glass by 0.6 to 1.2 V, depending on the layer, so only the mean of many is a prediction. A state's shares are as the DFT code divides it among the atoms, and another division would give other shares.", "zero_of_the_shifts": "The blank only adds HfO₂ to HfO₂, which should shift nothing, yet its vacuum step lies 0.41 ± 0.05 V from that of the stack with no layer, for an unknown cause. So the zero of these shifts is unsure by about that much, and those from the blank were mostly more negative than the measured ones. This layer's mean shift is negative from the blank and positive from the stack with no layer, so the calculation doesn't show which way it moves a threshold.", "threshold_shift_of_all_cells_V": {"mean": -0.118, "standard_error": 0.066, "cells": 128, "mean_from_the_stack_with_no_layer": 0.292}, "r2SCAN": {"vacuum_step_hafnia_less_silica_eV": -1.58, "slab_gap_eV": 3.999, "highest_filled_state_shares": {"Si": 0.0, "O": 0.95, "Hf": 0.03, "Zr": 0.02}, "lowest_empty_state_shares": {"Si": 0.0, "O": 0.37, "Hf": 0.18, "Zr": 0.44}, "threshold_shift_V": 0.216, "largest_force_left_eV_per_angstrom": 0.715, "dopants": {"Zr": {"effective_coordination_number": 5.33, "oxygen_bond_angstrom": 2.086, "share_of_its_oxygens_on_Si": 0.38, "share_of_its_oxygens_on_Hf": 0.47}}, "Si_O_Si_bridges": 39, "oxygens_on_one_Si": 18, "O_O_bonds": 0}, "structure_from_the_learned_potentials": {"cell_angstrom": [10.5, 10.5, 31.0], "elements": "Si O O O O Si Si O O O Si O Si O O Si Si O Si Si O O O O O O O Si O O Si O O O O O O O Si O Si Si O O Si O Si O O O O Si O O O O Si O O O Si O O Si O O Si O O Si Si Si O O O O Hf O O Hf Hf O O O O O Hf O O O O O Hf O O O Hf O O O O O O Hf O O Hf Hf Hf O O O O O Hf O O Hf Hf Hf O O Hf O O Hf O O O O Hf Hf O O Hf O Hf O Hf Hf O Hf Hf O O O O O Zr Zr O O O O O O O O Zr O Zr Zr O O O Zr O Zr Zr Zr O Zr O O O Zr O O Zr O", "tags": "111110100100100011010101010011010011110010011010100100100001111001011011112111211211121112121122212211112122121221111112222221212122112222122222111111111111111111111111111111111111", "positions_angstrom": [[10.407, 2.744, 12.593], [9.505, 7.758, 13.311], [4.436, 6.248, 15.398], [4.167, 5.074, 13.136], [1.147, 6.81, 12.088], [1.683, 9.349, 6.141], [9.167, 6.805, 9.869], [3.358, 4.165, 8.737], [4.925, 0.256, 5.899], [8.447, 7.928, 10.862], [9.61, 0.079, 6.325], [5.833, 0.377, 8.365], [4.829, 2.048, 11.267], [0.012, 7.313, 9.017], [5.95, 8.423, 5.569], [5.747, 9.278, 8.635], [0.454, 0.147, 11.227], [0.317, 5.149, 17.575], [7.364, 8.308, 6.413], [7.473, 0.144, 14.082], [2.105, 6.207, 7.984], [0.573, 4.22, 12.554], [8.967, 1.576, 6.147], [3.714, 2.606, 21.167], [4.511, 8.769, 7.69], [5.487, 8.549, 10.08], [7.072, 8.589, 7.997], [4.584, 9.181, 6.096], [1.381, 10.388, 9.934], [7.071, 1.773, 14.152], [1.116, 0.447, 8.446], [6.166, 1.17, 10.933], [8.209, 4.13, 6.838], [3.106, 8.949, 5.418], [0.705, 9.452, 12.294], [6.387, 7.732, 15.939], [9.45, 0.232, 10.651], [8.01, 9.936, 12.679], [8.014, 2.541, 7.069], [8.266, 6.064, 8.738], [0.603, 8.01, 13.009], [0.682, 6.831, 7.613], [0.907, 7.991, 6.534], [10.393, 2.473, 14.194], [8.202, 8.31, 12.447], [1.533, 2.036, 8.431], [1.993, 8.791, 15.62], [8.243, 2.182, 8.641], [1.525, 4.962, 10.278], [2.145, 10.183, 7.453], [6.48, 2.259, 6.662], [4.826, 7.297, 10.978], [10.131, 0.107, 7.883], [10.202, 5.732, 6.957], [5.971, 10.053, 14.269], [7.892, 6.78, 6.244], [8.597, 5.654, 7.188], [3.987, 2.076, 7.471], [8.492, 9.428, 6.006], [9.602, 5.651, 10.92], [3.851, 4.869, 14.737], [5.886, 6.097, 11.393], [0.817, 1.564, 11.94], [5.31, 1.259, 7.103], [0.48, 10.253, 5.447], [3.72, 2.017, 10.07], [3.064, 2.584, 8.669], [3.668, 6.542, 10.08], [7.091, 7.604, 13.402], [2.675, 5.5, 9.304], [5.667, 4.865, 12.468], [0.593, 5.42, 11.489], [3.795, 7.832, 21.108], [7.225, 5.39, 21.918], [1.933, 9.276, 23.768], [8.932, 10.488, 19.984], [7.084, 9.238, 19.937], [4.758, 3.526, 15.111], [8.932, 9.276, 23.767], [3.397, 9.004, 19.435], [2.02, 6.665, 21.438], [3.683, 8.949, 25.581], [6.996, 5.28, 16.528], [5.449, 4.938, 20.145], [0.139, 0.151, 21.953], [1.929, 1.303, 23.567], [0.149, 4.083, 20.236], [0.202, 5.369, 21.872], [3.667, 5.484, 21.939], [5.432, 4.024, 23.767], [9.329, 7.894, 19.525], [8.933, 4.028, 23.77], [5.481, 6.616, 21.34], [10.319, 0.626, 17.691], [3.682, 1.257, 25.521], [0.181, 6.509, 25.531], [3.684, 10.388, 24.05], [3.714, 2.455, 18.286], [7.183, 6.508, 25.526], [1.934, 4.027, 23.765], [0.148, 7.904, 21.816], [7.067, 10.407, 18.155], [7.263, 2.658, 21.855], [5.358, 1.268, 21.418], [0.185, 3.698, 25.58], [5.22, 10.187, 19.934], [5.432, 7.803, 25.157], [0.181, 10.39, 24.051], [5.252, 1.09, 17.962], [7.181, 3.698, 25.582], [3.411, 10.467, 18.043], [0.182, 8.951, 25.58], [8.93, 1.304, 23.57], [0.133, 2.662, 21.657], [0.036, 7.09, 17.895], [6.045, 2.228, 19.675], [1.882, 5.219, 19.97], [8.909, 1.417, 21.502], [8.939, 6.72, 21.437], [8.932, 7.804, 25.157], [8.934, 6.555, 23.573], [3.684, 6.507, 25.529], [5.432, 2.552, 25.156], [5.43, 1.303, 23.57], [0.182, 1.257, 25.523], [2.004, 1.496, 21.452], [7.18, 8.949, 25.581], [4.39, 7.945, 12.403], [5.43, 6.551, 23.573], [2.256, 4.702, 15.054], [8.932, 2.552, 25.156], [1.931, 7.805, 25.161], [3.608, 0.214, 21.958], [3.956, 7.851, 18.039], [0.183, 5.142, 24.058], [5.433, 9.274, 23.765], [3.683, 5.141, 24.055], [7.183, 1.256, 25.528], [0.134, 9.3, 20.404], [7.183, 5.139, 24.055], [1.931, 6.555, 23.576], [1.932, 2.552, 25.153], [7.184, 10.39, 24.053], [3.682, 3.698, 25.581], [1.425, 8.114, 16.977], [3.56, 8.854, 15.31], [1.743, 0.07, 19.929], [9.226, 7.404, 16.517], [0.478, 4.148, 15.795], [5.311, 6.58, 17.412], [1.56, 7.944, 19.682], [6.786, 4.749, 13.672], [8.909, 5.195, 19.999], [4.585, 0.912, 16.122], [1.437, 10.313, 15.552], [7.124, 0.094, 21.781], [6.175, 7.473, 19.373], [4.162, 5.06, 17.923], [4.984, 1.621, 14.423], [5.527, 3.517, 11.549], [7.198, 3.927, 20.367], [8.052, 1.597, 10.51], [8.677, 10.472, 15.146], [4.122, 1.523, 12.633], [8.967, 2.735, 11.858], [3.601, 4.072, 19.519], [1.339, 7.924, 14.409], [7.454, 3.619, 15.515], [10.37, 0.99, 15.619], [7.972, 6.659, 15.207], [8.896, 2.663, 19.674], [8.444, 1.418, 18.07], [6.776, 2.341, 17.11], [7.292, 7.914, 21.55], [1.326, 2.428, 16.464], [5.069, 8.12, 14.315], [1.549, 2.674, 19.569], [9.145, 4.878, 15.067], [1.964, 1.341, 18.045], [9.148, 2.638, 16.457]]}, "structure_after_r2SCAN": {"cell_angstrom": [10.5, 10.5, 31.0], "elements": "Si O O O O Si Si O O O Si O Si O O Si Si O Si Si O O O O O O O Si O O Si O O O O O O O Si O Si Si O O Si O Si O O O O Si O O O O Si O O O Si O O Si O O Si O O Si Si Si O O O O Hf O O Hf Hf O O O O O Hf O O O O O Hf O O O Hf O O O O O O Hf O O Hf Hf Hf O O O O O Hf O O Hf Hf Hf O O Hf O O Hf O O O O Hf Hf O O Hf O Hf O Hf Hf O Hf Hf O O O O O Zr Zr O O O O O O O O Zr O Zr Zr O O O Zr O Zr Zr Zr O Zr O O O Zr O O Zr O", "tags": "111110100100100011010101010011010011110010011010100100100001111001011011112111211211121112121122212211112122121221111112222221212122112222122222111111111111111111111111111111111111", "positions_angstrom": [[10.356, 2.805, 12.432], [9.411, 7.782, 13.155], [4.378, 6.126, 15.133], [4.19, 4.939, 12.841], [1.124, 6.906, 12.026], [1.683, 9.349, 6.141], [9.153, 6.824, 9.836], [3.358, 4.165, 8.737], [4.925, 0.256, 5.899], [8.368, 7.943, 10.75], [9.61, 0.079, 6.325], [5.833, 0.377, 8.365], [4.831, 2.031, 11.217], [0.012, 7.313, 9.017], [5.95, 8.423, 5.569], [5.747, 9.278, 8.635], [0.389, 0.217, 11.168], [0.261, 5.017, 17.214], [7.364, 8.308, 6.413], [7.32, 0.117, 13.907], [2.105, 6.207, 7.984], [0.527, 4.289, 12.552], [8.967, 1.576, 6.147], [3.714, 2.468, 20.871], [4.511, 8.769, 7.69], [5.474, 8.568, 10.076], [7.072, 8.589, 7.997], [4.584, 9.181, 6.096], [1.333, 10.346, 9.922], [6.974, 1.712, 13.755], [1.116, 0.447, 8.446], [6.072, 1.039, 10.908], [8.209, 4.13, 6.838], [3.106, 8.949, 5.418], [0.609, 9.584, 12.311], [6.303, 7.504, 15.842], [9.368, 0.288, 10.653], [7.756, 9.871, 12.51], [8.014, 2.541, 7.069], [8.266, 6.064, 8.738], [0.499, 8.093, 12.92], [0.682, 6.831, 7.613], [0.907, 7.991, 6.534], [10.314, 2.408, 13.997], [8.079, 8.279, 12.324], [1.533, 2.036, 8.431], [1.926, 8.8, 15.523], [8.243, 2.182, 8.641], [1.526, 4.978, 10.292], [2.145, 10.183, 7.453], [6.48, 2.259, 6.662], [4.821, 7.294, 10.909], [10.131, 0.107, 7.883], [10.202, 5.732, 6.957], [5.844, 10.058, 14.374], [7.892, 6.78, 6.244], [8.597, 5.654, 7.188], [3.987, 2.076, 7.471], [8.492, 9.428, 6.006], [9.59, 5.705, 10.92], [3.883, 4.736, 14.442], [5.916, 6.094, 11.203], [0.807, 1.683, 11.738], [5.31, 1.259, 7.103], [0.48, 10.253, 5.447], [3.682, 2.002, 10.07], [3.064, 2.584, 8.669], [3.649, 6.558, 10.046], [6.997, 7.553, 13.299], [2.675, 5.5, 9.304], [5.71, 4.821, 12.216], [0.584, 5.489, 11.47], [3.738, 7.647, 20.79], [7.141, 5.199, 21.447], [1.862, 9.069, 23.298], [8.827, 10.334, 19.596], [7.026, 9.075, 19.576], [4.942, 3.512, 14.832], [8.861, 9.069, 23.296], [3.33, 8.775, 19.092], [1.931, 6.487, 21.009], [3.612, 8.743, 25.11], [6.9, 5.022, 16.318], [5.442, 4.814, 19.535], [0.121, 0.005, 21.479], [1.858, 1.097, 23.096], [0.081, 3.884, 19.752], [0.114, 5.198, 21.413], [3.607, 5.227, 21.39], [5.361, 3.818, 23.296], [9.228, 7.756, 19.139], [8.862, 3.821, 23.299], [5.432, 6.443, 20.884], [10.106, 0.475, 17.385], [3.611, 1.05, 25.05], [0.11, 6.302, 25.061], [3.613, 10.182, 23.58], [3.764, 2.052, 18.342], [7.112, 6.301, 25.056], [1.862, 3.821, 23.294], [0.038, 7.775, 21.404], [6.978, 10.102, 17.75], [7.189, 2.513, 21.402], [5.298, 1.107, 20.972], [0.114, 3.491, 25.109], [5.162, 10.006, 19.563], [5.361, 7.597, 24.686], [0.11, 10.184, 23.58], [5.171, 0.806, 17.613], [7.11, 3.491, 25.111], [3.517, 10.055, 17.579], [0.11, 8.745, 25.109], [8.859, 1.097, 23.099], [0.076, 2.499, 21.207], [-0.039, 6.927, 17.599], [6.221, 1.92, 19.152], [1.762, 5.09, 19.526], [8.842, 1.288, 21.06], [8.88, 6.559, 20.996], [8.861, 7.597, 24.687], [8.862, 6.348, 23.102], [3.613, 6.301, 25.058], [5.361, 2.346, 24.686], [5.359, 1.096, 23.1], [0.111, 1.051, 25.052], [1.96, 1.326, 20.955], [7.11, 8.742, 25.11], [4.373, 7.874, 12.354], [5.359, 6.344, 23.102], [2.313, 4.489, 14.747], [8.861, 2.346, 24.685], [1.86, 7.598, 24.69], [3.533, 0.025, 21.475], [3.786, 7.404, 17.832], [0.112, 4.936, 23.587], [5.362, 9.068, 23.294], [3.612, 4.935, 23.585], [7.112, 1.05, 25.057], [0.073, 9.17, 19.967], [7.112, 4.933, 23.584], [1.86, 6.348, 23.105], [1.862, 2.346, 24.682], [7.113, 10.184, 23.583], [3.611, 3.492, 25.11], [1.341, 8.096, 16.848], [3.478, 8.803, 15.16], [1.728, -0.107, 19.404], [9.206, 7.252, 16.193], [0.463, 4.078, 15.421], [5.202, 6.207, 17.234], [1.488, 7.764, 19.375], [6.823, 4.774, 13.416], [8.846, 5.058, 19.529], [3.671, 1.27, 15.986], [1.434, 10.351, 15.554], [7.059, -0.074, 21.372], [6.084, 7.315, 19.021], [3.931, 4.677, 17.497], [4.813, 1.498, 14.464], [5.67, 3.464, 11.296], [7.171, 3.776, 19.892], [7.932, 1.622, 10.498], [8.56, 10.388, 14.914], [4.119, 1.676, 12.633], [8.925, 2.851, 11.71], [3.461, 3.916, 19.234], [1.183, 7.995, 14.337], [7.301, 3.461, 15.109], [10.226, 0.913, 15.398], [7.871, 6.471, 15.001], [8.859, 2.525, 19.244], [8.261, 1.191, 17.709], [6.405, 1.817, 16.359], [7.216, 7.732, 21.175], [1.098, 2.399, 16.26], [5.015, 8.007, 14.263], [1.544, 2.53, 19.14], [9.051, 4.738, 14.812], [2.143, 1.134, 17.467], [8.867, 2.44, 16.171]]}, "run_times": ["melt and quench of 2 cells with the learned potential PET-MAD, 64 runs (180 atoms): 3,702 to 5,894 s each on 4 vCPUs (AMD EPYC, Intel Xeon).", "r²SCAN relaxation, 128 runs (180 atoms): 91 to 1,520 s each on 16 vCPUs (AMD EPYC, Intel Xeon).", "HSE06 single point, 4 runs (180 atoms): 464 to 622 s each on 16 vCPUs (AMD EPYC)."]}